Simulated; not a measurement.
{"formula": "Bi3V16O32", "space_group": "P1", "property": "Bader charges", "method": {"name": "r²SCAN+U (U = 1 eV on V), with Bader's analysis of the density", "program": "our DFT code", "known_error": "In our tests on over 100 crystals, our DFT code's and VASP's mean charges of an element differed by 0.01 e in the median, and by about 0.3 e at most, in perchlorates, where our DFT code's match a calculation with all the electrons."}, "notes": ["Sites are numbered by element in the order of the structure's list, and are given only where an element's atoms differ by 0.05 e or more.", "A Bader charge is not an oxidation state: in a salt it's usually smaller, and in an alloy it also counts how the atoms share the space.", "Our own script averages the atoms' charges, and gives any maximum of the density on a bond between two like atoms of a non-metal or metalloid to those atoms.", "The values leave out spin–orbit coupling.", "The remaining notes are on the crystal's structure and ground state.", "The ground state's band edges weren't searched for again with spin–orbit coupling, so its gap with that may be too wide. The ground state's two gaps alone don't show whether spin–orbit coupling has inverted the bands.", "In our tests on oxides, the gap in r²SCAN with a U missed measured ones by 0.5 eV on average, and was about as often too wide as too narrow.", "With spin–orbit coupling a gap in r²SCAN+U is usually too narrow, unless the bands are inverted, so it needn't be nearer the real one than the gap without.", "r²SCAN+U can choose the wrong magnetic order, or give one to a crystal that really has none."], "caution": "The crystal's structure or ground state is in some doubt; see the notes after the results.", "structure": {"cell": {"a": 7.086, "b": 8.34, "c": 10.25, "alpha": 99.89, "beta": 99.17, "gamma": 96.52}, "sites": [["Bi", "1a", 0.0066, 0.009, 0.0095], ["Bi", "1a", 0.0146, 0.7591, 0.7317], ["Bi", "1a", 0.0279, 0.4983, 0.4607], ["V", "1a", 0.2024, 0.4494, 0.9522], ["V", "1a", 0.2044, 0.2005, 0.7076], ["V", "1a", 0.1996, 0.9545, 0.4532], ["V", "1a", 0.2049, 0.7039, 0.2031], ["V", "1a", 0.4867, 0.8233, 0.9896], ["V", "1a", 0.4918, 0.5753, 0.7389], ["V", "1a", 0.4897, 0.322, 0.486], ["V", "1a", 0.4935, 0.0765, 0.2366], ["V", "1a", 0.5397, 0.1856, 0.9838], ["V", "1a", 0.5377, 0.4316, 0.2313], ["V", "1a", 0.5375, 0.9353, 0.7292], ["V", "1a", 0.5415, 0.687, 0.4772], ["V", "1a", 0.8239, 0.3085, 0.7603], ["V", "1a", 0.8295, 0.5524, 0.0118], ["V", "1a", 0.8254, 0.0611, 0.5151], ["V", "1a", 0.8241, 0.8055, 0.2651], ["O", "1a", 0.0564, 0.2331, 0.8582], ["O", "1a", 0.053, 0.4945, 0.1008], ["O", "1a", 0.0586, 0.9746, 0.6148], ["O", "1a", 0.0569, 0.7182, 0.3632], ["O", "1a", 0.3013, 0.4285, 0.7868], ["O", "1a", 0.305, 0.1756, 0.5387], ["O", "1a", 0.3134, 0.6798, 0.0315], ["O", "1a", 0.3024, 0.9314, 0.2905], ["O", "1a", 0.3574, 0.5258, 0.5433], ["O", "1a", 0.351, 0.0154, 0.0371], ["O", "1a", 0.3587, 0.7735, 0.7946], ["O", "1a", 0.3775, 0.2797, 0.2954], ["O", "1a", 0.3853, 0.3658, 0.0466], ["O", "1a", 0.3906, 0.1147, 0.7937], ["O", "1a", 0.3884, 0.8578, 0.5447], ["O", "1a", 0.3981, 0.6086, 0.297], ["O", "1a", 0.6321, 0.901, 0.1692], ["O", "1a", 0.6388, 0.3957, 0.6712], ["O", "1a", 0.64, 0.651, 0.924], ["O", "1a", 0.6392, 0.1424, 0.4239], ["O", "1a", 0.6566, 0.2386, 0.1695], ["O", "1a", 0.6698, 0.9827, 0.9242], ["O", "1a", 0.6701, 0.7361, 0.6724], ["O", "1a", 0.6736, 0.4922, 0.4254], ["O", "1a", 0.7193, 0.5753, 0.1798], ["O", "1a", 0.7202, 0.333, 0.9263], ["O", "1a", 0.7286, 0.082, 0.6827], ["O", "1a", 0.7139, 0.8292, 0.4351], ["O", "1a", 0.9703, 0.7892, 0.104], ["O", "1a", 0.9697, 0.5325, 0.8556], ["O", "1a", 0.9735, 0.2777, 0.6096], ["O", "1a", 0.9733, 0.0148, 0.3682]], "relaxed_in": "r²SCAN+U (U = 1 eV on V)", "starting_structure": "a calculated one from the Materials Project"}, "values": {"mean_charges_e": {"Bi": 1.57, "V": 2.11, "O": -1.2}, "charges_of_unlike_sites_e": {"Bi1": 1.69, "Bi2": 1.34, "Bi3": 1.68, "V1": 2.17, "V2": 2.18, "V3": 2.2, "V4": 2.01, "V5": 2.17, "V6": 2.01, "V7": 2.01, "V8": 2.02, "V9": 2.01, "V10": 2.2, "V11": 2.01, "V12": 2.16, "V13": 2.18, "V14": 2.2, "V15": 2.14, "V16": 2.01, "O1": -1.22, "O2": -1.16, "O3": -1.25, "O4": -1.26, "O5": -1.18, "O6": -1.18, "O7": -1.15, "O8": -1.2, "O9": -1.27, "O10": -1.26, "O11": -1.25, "O12": -1.17, "O13": -1.14, "O14": -1.15, "O15": -1.19, "O16": -1.19, "O17": -1.2, "O18": -1.16, "O19": -1.19, "O20": -1.13, "O21": -1.18, "O22": -1.26, "O23": -1.26, "O24": -1.24, "O25": -1.19, "O26": -1.17, "O27": -1.18, "O28": -1.14, "O29": -1.26, "O30": -1.23, "O31": -1.23, "O32": -1.16}, "mean_basin_volumes_Å3": {"Bi": 24.3, "V": 7.3, "O": 12.3}}, "ground_state": {"method": "r²SCAN+U", "program": "our DFT code", "energy_above_hull_meV_per_atom": 13, "magnetic_order": "ferromagnetic", "kind_of_order_is_decided_in_this_method": false}, "notes_on_the_results": {"notes": ["The remaining notes are on the crystal's structure and ground state.", "The magnetic order is undecided, since the lowest states are too close to rank with confidence.", "The gap depends on the order: in r²SCAN+U and on the same k-points, another state, with opposed spins and no net moment, has a gap that is 0.11 eV wider."]}, "run_times": {"this_property": ["Our DFT code, r²SCAN+U single point with Bader charges (51 atoms, 96 k-points, spin-polarised): 16 min on 16 vCPUs (AMD EPYC)."]}}